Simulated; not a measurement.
{"fragment": "Al(C2H5)Cl", "formula": "AlC2H5Cl", "face": "Al₃Sc(111)", "about": "Part of a network of reactions for the thermal atomic layer deposition of Al3Sc on itself. The slab was cut from the crystal at rev-vdW-DF2's lattice (a = 4.094 Å), and is 7.3 Å thick, with its lowest 50% of atoms held and Al and Sc outermost. In rev-vdW-DF2 it had the lowest surface energy of 9 endings of 5 low-index faces that aren't polar, each in its smallest cell, at chemical potentials midway between those of the film's equilibria with its two neighbouring solids. In rev-vdW-DF2's tests of this slab with Cl, CO and an adatom, a finer k-mesh than the energies' moved an energy of adsorption by up to 0.03 eV (2.3%), a wider cell (where the site was the same) by 0.04 eV (2.8%), and more held layers by 0.11 eV (7.6%), where the percentages are of those energies' mean size.", "method": "Plane-wave PAW DFT. rev-vdW-DF2 made the structures and vibrations, from starts that learned potentials proposed, and r²SCAN+rVV10, optB88-vdW and RPBE are single points on those structures. optB88-vdW is close kin to rev-vdW-DF2, so their agreement shows little, and RPBE has no dispersion, so it binds large fragments too weakly. A star marks what is adsorbed. Each fragment is alone in its cell on a clean face, where a film that grows is crowded and rough. Energies are electronic, with no zero-point energy unless they say so. The slab is Al48Sc16, with its lowest 32 atoms held, in a cell of 1.16 nm² by 25 Å, with a dipole correction. Its k-mesh is 2×2 shifted for structures and 3×3 shifted for energies, which are extrapolated from a Gaussian smearing of 0.2 eV. Each energy had a search for lower electronic states. rev-vdW-DF2's also tested for a magnet, and the other methods have spin only where it found one. Free molecules and solids were relaxed in rev-vdW-DF2 too, in cells and meshes of their own, and each method has one cutoff for them and the slab. Atoms count as bonded within 1.22 times the sum of their covalent radii plus 0.1 Å, and hollows of different stacking aren't told apart. Wavenumbers are with the slab held still, so by the reduced mass the stretch of a bond to one of its atoms is too low, by up to about half where that atom is much the lighter.", "search": "The learned potential PET-MAD relaxed 112 starts, which were made by docking it at random sites. It then tried 64 changes to the lowest. Another learned potential relaxed 144 more starts. DFT relaxed 5 of the proposed structures.", "known_errors": ["Against 9 binding energies of H, O and small molecules on Ru, Rh and Ir, derived from measurements, the mean absolute error was 0.33 eV (29% of the mean size) in rev-vdW-DF2, 0.49 (43%) in r²SCAN+rVV10, 0.33 (29%) in optB88-vdW and 0.29 (25%) in RPBE. In rev-vdW-DF2, all of them were too strong. RPBE's error is mostly that of NH₃ and two alkanes, which it binds too weakly or not at all. In rev-vdW-DF2, 7 differences between them of over 0.2 eV (0.61 on average) were 25% off, and 100% had the right sign. So rev-vdW-DF2 missed our pass mark (0.2 eV and 25%, with differences under 50% off and 85% right in sign). Trends between faces are barely tested. No measured case had a halogen, a precursor or a large ligand, or was on Mo or a compound.", "In all 26 whole reactions that were checked against tabulated enthalpies (of metal halides, carbonyls and RuO₄), all four methods put the way from the gaseous precursor to the film too far uphill, by a mean 1.6 to 1.9 eV a molecule (47% to 57% of the mean size). Their spread doesn't show this error, and how it's shared among the steps is unknown.", "A random 75 early fragments were searched again, about three times as hard and from another seed. In rev-vdW-DF2 that found a state over 0.1 eV lower (3% of a mean formation energy) in 6 of them, by at most 0.8 eV. The larger ones among them had had about 50 to 65 starts on PET-MAD, where later ones have 112."], "first_starts_that_became_something_else_on_PET-MAD": {"Al(C2H5)* + Cl*": 3}, "formation_energy_eV": {"reaction": "Al(solid) + 2 CH4(g) + HCl(g) → Al(C2H5)Cl* + 2 H2(g)", "rev-vdW-DF2": -1.0, "r²SCAN+rVV10": -0.95, "optB88-vdW": -1.21, "RPBE": -0.16, "range": "1.05 eV, 127% of their mean size (0.26 eV without RPBE)", "signs": "agree"}, "in_rev-vdW-DF2": {"bonded": "Al to 2 Al and 1 Sc; Cl to 1 Sc", "bonds_to_the_slab_Å": {"Al1–Al(s)": [2.67, 2.67], "Al1–Sc(s)": [3.0], "Cl9–Sc(s)": [2.6]}, "own_bonds_Å": {"Al1–C2": 1.98, "C2–H3": 1.1, "C2–H4": 1.1, "C2–C5": 1.53, "C5–H6": 1.1, "C5–H7": 1.1, "C5–H8": 1.1, "Al1–Cl9": 2.29}, "bader_charge_e": -0.35, "bader_charges_e": {"Al1": 1.15, "C2": -0.66, "H3": -0.0, "H4": -0.0, "C5": 0.04, "H6": -0.01, "H7": -0.03, "H8": -0.03, "Cl9": -0.82}, "work_function_eV": {"clean": 4.43, "with_it": 4.41}, "d_band_centre_of_the_bonded_atoms_when_clean_eV": 1.95, "largest_move_of_a_slab_atom_Å": 0.22, "wavenumbers_cm-1": "28 59 62 66 86 139 156 202 220 252 341 576 582 897 933 999 1158 1209 1363 1389 1436 1446 2909 2917 2946 2975 2977", "poses_and_their_eV_above_it_on_the_structures_mesh": [["Al to 2 Al and 1 Sc; Cl to 1 Sc", 0.0], ["Al to 2 Al and 1 Sc; Cl to 1 Sc", 0.02]], "structure_Å": "Al1 0.00 0.00 2.06; C2 0.00 -1.00 3.76; H3 0.89 -0.64 4.31; H4 -0.87 -0.63 4.32; C5 -0.01 -2.53 3.70; H6 -0.01 -2.98 4.71; H7 -0.90 -2.92 3.18; H8 0.87 -2.93 3.17; Cl9 -0.01 2.22 2.63; Sc(s) -0.01 2.20 0.02; Al(s) -1.55 -0.29 -0.10; Al(s) 1.53 -0.28 -0.10"}, "run_times": ["a search for a fragment's poses with the learned potential PET-MAD (73 atoms): 379 s on 16 vCPUs (AMD EPYC).", "relaxations with a learned potential, and not DFT (73 atoms): 24 s on one shared H100.", "rev-vdW-DF2 relaxation of a slab, 6 runs (64 to 73 atoms): 17 to 345 s each on 16 vCPUs (AMD EPYC, Intel Xeon).", "rev-vdW-DF2 single point on a slab, with a search for lower electronic states, 3 runs (64 to 73 atoms): 14 to 419 s each on 16 vCPUs (AMD EPYC, Intel Xeon).", "r²SCAN+rVV10 single point on a slab, with a search for lower electronic states, 2 runs (64 to 73 atoms): 59 to 66 s each on 16 vCPUs (AMD EPYC).", "optB88-vdW single point on a slab, with a search for lower electronic states, 2 runs (64 to 73 atoms): 23 to 63 s each on 16 vCPUs (AMD EPYC, Intel Xeon).", "RPBE single point on a slab, with a search for lower electronic states, 2 runs (64 to 73 atoms): 12 to 79 s each on 16 vCPUs (AMD EPYC, Intel Xeon).", "rev-vdW-DF2 force constants of an adsorbate by finite differences in the DFT code, 2 runs (73 atoms): 190 to 843 s each on 16 vCPUs (AMD EPYC, Intel Xeon)."]}